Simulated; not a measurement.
{"formula": "Ca2FeN2", "space_group": "Pnma", "property": "altermagnetism and spin splitting", "method": {"name": "r²SCAN", "program": "dft", "known_error": "Its classing of a given order agreed with a second analysis for all 137 antiferromagnets in our tests, so it is as sure as the calculated order and structure."}, "notes": ["The remaining notes are on the crystal's structure and ground state.", "r²SCAN can choose the wrong magnetic order, or give one to a crystal that really has none."], "caution": "The crystal's structure or ground state is in some doubt; see the notes after the results.", "values": {"is_altermagnet": false, "largest_spin_moment_within_a_sphere_μB": 2.7, "best_other_order_less_best_altermagnet_meV_per_magnetic_atom": -5.4}, "structure": {"cell": {"a": 6.488, "b": 4.857, "c": 10.064}, "sites": [["Ca", "4c", 0.0574, 0.25, 0.1879], ["Ca", "4c", 0.1502, 0.25, 0.5629], ["Fe", "4c", 0.2188, 0.25, 0.8505], ["N", "4c", 0.3016, 0.25, 0.0248], ["N", "4c", 0.4503, 0.25, 0.7302]], "relaxed_in": "r²SCAN", "starting_structure": "a calculated one from the Alexandria database"}, "ground_state": {"method": "r²SCAN", "program": "dft", "energy_above_hull_meV_per_atom": 88, "magnetic_order": "antiferromagnetic"}, "notes_on_the_results": {"notes": ["In the calculated order, spins are opposed in all of the Fe–Fe pairs at 3.82 Å and in half at 4.80 Å. The real crystal's pattern can be another.", "It isn't an altermagnet, since a translation takes one spin's atoms to the other's, which makes the two spins' bands the same at every k-point. Of the orders that were searched, the best altermagnet lies 5.4 meV per Fe higher. That compares the best order of each sort on the structure and k-points of the search's rougher runs, and so leaves out what each gains by relaxing.", "The remaining notes are on the crystal's structure and ground state.", "The crystal lies 88 meV per atom above another structure of this formula, one from the Materials Project in space group C2/m.", "Without a U, the gap in r²SCAN of a compound with moments on an open d shell can be several times too narrow."]}}